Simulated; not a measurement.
{"fragment": "Al(C2H5)3", "formula": "AlC6H15", "covered_by": "C2H5*, 4 in the cell, or 4.0 a nm²", "face": "RhAl(110)", "about": "Part of a network of reactions for the thermal atomic layer deposition of RhAl on itself. The slab was cut from the crystal at rev-vdW-DF2's lattice (a = 2.990 Å), and is 6.4 Å thick, with its lowest 50% of atoms held and Al and Rh outermost. In rev-vdW-DF2 it had the lowest surface energy of 8 endings of 5 low-index faces that aren't polar, each in its smallest cell, at chemical potentials midway between those of the film's equilibria with its two neighbouring solids. In rev-vdW-DF2's tests of this slab with Cl, CO and an adatom, a finer k-mesh than the energies' moved an energy of adsorption by up to 0.04 eV (2.3%), a wider cell (where the site was the same) by 0.009 eV (0.5%), and more held layers by 0.06 eV (3.7%), where the percentages are of those energies' mean size.", "method": "Plane-wave PAW DFT in our DFT code. rev-vdW-DF2 made the structures and vibrations, from starts that learned potentials proposed, and r²SCAN+rVV10, optB88-vdW and RPBE are single points on those structures. optB88-vdW is close kin to rev-vdW-DF2, so their agreement shows little. RPBE has no dispersion, so it binds large fragments too weakly, to the slab and to each other. A star marks what is adsorbed. Energies are electronic, with no zero-point energy unless they say so. PET-MAD ran with D3 dispersion. The slab is Al32Rh32, with its lowest 32 atoms held, in a cell of 1.01 nm² by 27.5 Å, with a dipole correction. Its k-mesh is 2×2 shifted for structures and 3×3 for energies, which are extrapolated from a Gaussian smearing of 0.2 eV. Each energy had a search for lower electronic states. rev-vdW-DF2's also tested for a magnet, and the other methods have spin only where it found one. In a bond or a structure the slab's atoms are marked (s) and the layer's (l), and z is from the slab's highest atom under the layer alone. Atoms count as bonded within 1.22 times the sum of their covalent radii plus 0.1 Å, and hollows of different stacking aren't told apart. Wavenumbers are with the slab held still, so by the reduced mass the stretch of a bond to one of its atoms is too low, by up to about half where that atom is much the lighter. The layer is held still too, so the stretch of a heavy atom's bond to one of its light atoms can be several times too low. The layer's copies are spectators, and whatever the equation names is added to them. Every structure has that same count, which stay whole on the slab but are arranged anew, and its energy is taken against the layer alone, as its own search arranged it, which needn't be the lowest way. What is added can squeeze the spectators into the rest of a small cell, which can cost more than on a wide face at this coverage. Only a metal atom that is added, bare or in a complex, may bond to spectators, and not if one of its ligands is their like. Any other bond to one counts as another species, and so as another step. Whether such a layer would form, or last at a process's temperature, isn't tested here.", "the_layer_alone_in_rev-vdW-DF2": {"copies_by_their_bonds": {"C to 1 Rh": 4}}, "known_errors": ["Against 9 binding energies of H, O and small molecules on Ru, Rh and Ir, derived from measurements, the mean absolute error was 0.33 eV (29% of the mean size) in rev-vdW-DF2, 0.49 (43%) in r²SCAN+rVV10, 0.33 (29%) in optB88-vdW and 0.29 (25%) in RPBE. In rev-vdW-DF2, all of them were too strong. RPBE's error is mostly that of NH₃ and two alkanes, which it binds too weakly or not at all. In rev-vdW-DF2, 7 differences between them of over 0.2 eV (0.61 on average) were 25% off, and 100% had the right sign. So rev-vdW-DF2 missed our pass mark (0.2 eV and 25%, with differences under 50% off and 85% right in sign). Trends between faces are barely tested. No measured case had a halogen, a precursor or a large ligand, or was on Mo or a compound.", "In all 26 whole reactions that were checked against tabulated enthalpies (of metal halides, carbonyls and RuO₄), all four methods put the way from the gaseous precursor to the film too far uphill, by a mean 1.6 to 1.9 eV a molecule (47% to 57% of the mean size). Their spread doesn't show this error, and how it's shared among the steps is unknown.", "That check is of clean faces. Among spectators only two values were checked, water's binding among O on Ru and CO's barrier to burning among O on Rh (with 0.44 of a layer, against the measured 0.5), and the mean absolute error was 0.18 eV (20% of the mean size) in rev-vdW-DF2, 0.33 (37%) in r²SCAN+rVV10, 0.18 (21%) in optB88-vdW and 0.27 (30%) in RPBE. These are too few for a pass.", "A lower arrangement may exist. A fragment that is no step's reactant has seldom had such a start.", "Of 161 random states and tops on covered faces, a search twice as long from another seed found one lower by over 0.1 eV for 29 (18%), by 1.12 eV at most, and only a higher one for 25. It found one for 1 of the 2 that had none.", "In 14 random cases with no spin in the narrower cells, VASP's r²SCAN+rVV10 gave the saddles' heights over their two ends within 0.008 eV of this program's on average (1.0% of their mean size), and 0.04 eV at worst."], "search": "The learned potential PET-MAD relaxed 56 starts, and then 64 changes to the lowest. The starts brought the free molecule down onto the layer or into a hole in it, or took its poses from the clean face, so a lower form may lie behind a barrier. Some were set aside, as it broke up (8 starts); it bonded to a spectator (7 starts). Another learned potential relaxed the lowest again. DFT relaxed 6 of the proposed structures.", "reaction": "Al(C2H5)3(g) → Al(C2H5)3*", "its_energy_eV": {"covered": {"rev-vdW-DF2": -1.13, "r²SCAN+rVV10": -1.41, "optB88-vdW": -1.16, "RPBE": 1.48, "range": "2.89 eV, 223% of their mean size (0.28 eV without RPBE)", "signs": "differ, but only by RPBE's"}, "clean": {"rev-vdW-DF2": -1.74, "r²SCAN+rVV10": -1.99, "optB88-vdW": -1.72, "RPBE": -0.16}}, "rise_from_the_clean_face_eV": {"rev-vdW-DF2": 0.61, "r²SCAN+rVV10": 0.58, "optB88-vdW": 0.56, "RPBE": 1.64, "range": "1.08 eV, 127% of their mean size (0.05 eV without RPBE)", "signs": "agree"}, "entrance": "PET-MAD pressed the molecule through the layer onto the slab and lifted it off in several ways, and DFT relaxed only the highest point of the lowest one or two, with the height of its centre held and springs that keep its bonds from stretching far, which can raise it. A point whose layer then moved by over 0.8 Å is passed over, so the easiest way in may be lower. It lay 4.5 Å from the slab, and at -0.02 eV against the free molecule in rev-vdW-DF2. So no clear barrier over the gas was seen, but the potential may hide one further in. The layer moved by up to 0.3 Å in that relaxation, so a point further in may lie higher.", "in_rev-vdW-DF2": {"bonded": "Al to 2 Al and 2 Rh; C to 1 Rh", "bonded_on_the_clean_face": "Al to 1 Al and 2 Rh; C to 1 Rh", "bonds_to_the_slab_Å": {"Al1–Rh(s)": [2.59, 2.72], "Al1–Al(s)": [3.02, 3.12], "C2–Rh(s)": [2.23]}, "own_bonds_Å": {"Al1–C2": 2.44, "Al1–H4": 1.97, "C2–C5": 1.53, "Al1–C9": 2.01, "C9–C12": 1.54, "Al1–C16": 2.04, "C16–C19": 1.54}, "bader_charge_e": 0.24, "bader_charges_e": {"Al1": 2.04, "C2": -0.27, "C5": 0.03, "C9": -0.62, "C12": 0.03, "C16": -0.61, "C19": 0.03}, "work_function_eV": {"the_layer_alone": 4.43, "with_it": 4.43}, "wavenumbers_cm-1": "78 86 92 104 118 125 140 148 165 169 207 212 215 232 240 269 287 315 399 505 539 576 620 631 890 900 920 929 934 952 972 975 1010 1147 1161 1189 1208 1211 1217 1341 1352 1361 1379 1394 1415 1430 1435 1445 1447 1449 1462 2795 2884 2885 2896 2898 2908 2916 2918 2940 2959 2968 2985 2995 3017 3038", "to_the_nearest_spectators_Å": ["H11–H(l) 1.96", "H3–H(l) 1.96", "H18–H(l) 2.03"], "structure_Å": "Al1 0.00 0.00 2.20; C2 1.01 2.23 2.21; H3 0.59 3.24 2.15; H4 0.26 1.81 2.92; C5 2.34 2.34 2.96; H6 2.84 1.37 3.08; H7 2.20 2.78 3.97; H8 3.03 3.00 2.40; C9 1.05 -0.73 3.75; H10 1.16 0.15 4.42; H11 2.08 -1.03 3.51; C12 0.37 -1.86 4.53; H13 -0.67 -1.60 4.82; H14 0.91 -2.10 5.47; H15 0.31 -2.79 3.95; C16 -1.78 0.47 3.07; H17 -2.25 -0.53 3.20; H18 -2.48 1.01 2.40; C19 -1.73 1.15 4.45; H20 -1.32 2.17 4.39; H21 -1.10 0.59 5.15; H22 -2.73 1.24 4.90; Al(s) -1.53 1.37 -0.02; Al(s) 1.97 -1.08 0.03; Rh(s) -0.60 -1.04 -0.10; Rh(s) 1.10 1.39 0.14; H(l) 3.89 -0.40 3.11; H(l) -0.38 4.63 3.14; H(l) -4.11 2.21 2.56"}, "doubts": ["Some of these results are doubtful; see the notes after them."], "notes_on_the_results": {"doubts": ["On PET-MAD 9 of 56 starts of Al(C2H5)3* broke up, so it may split where it reaches the slab, as most of those starts put it in a ready hole in the layer. Its state is only the lowest that stayed whole."]}, "run_times": ["a search for a fragment's layers with the learned potential PET-MAD (148 atoms): 6,263 s on 16 vCPUs (AMD EPYC).", "anneals by molecular dynamics, and relaxations with a learned potential, and not DFT (92 atoms): 161 s on one shared H100.", "relaxations with a learned potential, and not DFT, 2 runs (92 to 114 atoms): 1 to 2 s each on one shared H100.", "rev-vdW-DF2 relaxation of a slab in our DFT code, 10 runs (92 to 114 atoms): 83 to 684 s each on 16 vCPUs (AMD EPYC, Intel Xeon).", "rev-vdW-DF2 single point on a slab in our DFT code, with a search for lower electronic states, 7 runs (92 to 114 atoms): 22 to 329 s each on 16 vCPUs (AMD EPYC, Intel Xeon).", "a search for a fragment's poses with the learned potential PET-MAD (86 atoms): 1,067 s on 16 vCPUs (AMD EPYC).", "a search for a fragment's poses among spectators with the learned potential PET-MAD (114 atoms): 1,785 s on 16 vCPUs (Intel Xeon).", "r²SCAN+rVV10 single point on a slab in our DFT code, with a search for lower electronic states, 4 runs (92 to 114 atoms): 126 to 287 s each on 16 vCPUs (AMD EPYC, Intel Xeon).", "optB88-vdW single point on a slab in our DFT code, with a search for lower electronic states, 4 runs (92 to 114 atoms): 46 to 150 s each on 16 vCPUs (AMD EPYC, Intel Xeon).", "RPBE single point on a slab in our DFT code, with a search for lower electronic states, 4 runs (92 to 114 atoms): 31 to 108 s each on 16 vCPUs (AMD EPYC, Intel Xeon).", "rev-vdW-DF2 force constants of an adsorbate by finite differences in our DFT code, 4 runs (114 atoms): 354 to 1,123 s each on 16 vCPUs (AMD EPYC, Intel Xeon).", "rev-vdW-DF2 relaxation with a molecule's height held in our DFT code, with the learned potential PET-MAD choosing the steps, 2 runs (114 atoms): 87 to 108 s each on 16 vCPUs (AMD EPYC, Intel Xeon)."]}